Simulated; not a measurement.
{"formula": "K6Co2O7", "space_group": "P2_1/c", "property": "surface energy and band edges", "of": {"face": "(0 1 0)", "terminations": ["O, with K at 0.24 Å beneath it as cut", "K, with O at 0.60 Å beneath it as cut"]}, "method": {"name": "r²SCAN+U (U = 2.3 eV on Co) on a slab", "program": "dft"}, "notes": ["The cut breaks 20.1 K–O (2.63 to 3.25 Å) and 1.7 Co–O (1.84 Å) bonds per nm², for the two new faces together.", "The slab's two sides differ, so its energy and stress are their means, and any pair of numbers is in the order of the terminations.", "With a U, the d or f electrons at a face may have several states, and no other was sought.", "The slab is bare and stoichiometric. A learned potential (PET-OMat) chose its cut and starting positions, from which r²SCAN+U relaxed it, with its middle held.", "The remaining notes are on the crystal's structure and ground state.", "In our tests on oxides, the gap in r²SCAN with a U missed measured ones by 0.5 eV on average, and was about as often too wide as too narrow.", "r²SCAN+U can choose the wrong magnetic order, or give one to a crystal that really has none."], "caution": "Some of these results are doubtful; see the notes after them.", "values": {"mean_surface_energy_J_per_m2": null, "ionisation_energy_eV": null, "electron_affinity_eV": null}, "structure": {"cell": {"a": 6.551, "b": 9.07, "c": 11.023, "beta": 124.07}, "sites": [["K", "4e", 0.0808, 0.204, 0.2134], ["K", "4e", 0.3046, 0.5259, 0.0591], ["K", "4e", 0.4385, 0.1513, 0.0703], ["Co", "4e", 0.1883, 0.6428, 0.6357], ["O", "2a", 0, 0, 0], ["O", "4e", 0.0041, 0.1987, 0.4303], ["O", "4e", 0.2508, 0.5922, 0.8087], ["O", "4e", 0.4658, 0.6655, 0.6428]], "relaxed_in": "r²SCAN+U (U = 2.3 eV on Co)", "starting_structure": "a calculated one from the Materials Project", "slab": {"atoms": 90, "thickness_A": 27.2, "surface_cell": {"a": 6.55, "b": 9.14, "gamma": 92.4}}}, "ground_state": {"method": "r²SCAN+U", "program": "dft", "energy_above_hull_meV_per_atom": 0, "magnetic_order": "antiferromagnetic"}, "notes_on_the_results": {"notes": ["More than 3.5 Å below the face, neighbouring atoms move 0.7 Å against each other as the slab relaxes, so it may no longer be a piece of this crystal. So its figures are unreliable, and none is given as a value."], "on_the_method": {"known_error": "None applies, since it gives no value."}}, "run_times": {"this_property": ["The learned potential PET-OMat, first guess at the structure, which DFT may not use (30 atoms): 13 s on 4 vCPUs (AMD EPYC).", "The learned potential PET-OMat, screening and relaxations of candidate slabs, 4 runs: from 72 s (at most 96 atoms, 1 face) to 7.2 min (at most 96 atoms, 12 faces) on 16 vCPUs (AMD EPYC), summing to 17 min.", "r²SCAN+U relaxation in a fixed cell, 10 runs (spin-polarised, cell with vacuum): from 80 s (60 atoms, 4 k-points, 6 steps) to 18 min (90 atoms, 12 k-points, 8 steps) on 16 vCPUs, summing to 54 min.", "r²SCAN+U single point, 23 runs (spin-polarised): from 36 s (30 atoms, 36 k-points) to 8.8 min (90 atoms, 12 k-points, cell with vacuum) on 16 vCPUs, summing to 96 min.", "r²SCAN+U single point, 2 runs (90 atoms, 54 k-points, spin-polarised, cell with vacuum): 14 to 18 min each on 32 vCPUs (Intel Xeon).", "r²SCAN+U single point with band energies, 6 runs (spin-polarised): from 21 s (30 atoms, 16 k-points, bands at 1 k-point) to 11 min (90 atoms, 12 k-points, bands at 17 k-points, cell with vacuum) on 16 vCPUs, summing to 35 min.", "HSE06 single point (30 atoms, 16 k-points, spin-polarised): 86 s on 32 vCPUs (Intel Xeon).", "HSE06 single point, 2 runs (60 atoms, 4 k-points, spin-polarised, cell with vacuum): 2.8 to 6.8 min each on 16 vCPUs.", "HSE06 single point with band energies (30 atoms, 16 k-points, bands at 1 k-point, spin-polarised): 79 s on 32 vCPUs (AMD EPYC).", "Together these used 75 vCPU-hours.", "These runs were for 7 cuts of its faces together."]}}